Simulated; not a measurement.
{"formula": "SrCaZn2As3", "space_group": "C2/m", "property": "Bader charges", "method": {"name": "r²SCAN, with Bader's analysis of the density", "program": "our DFT code", "known_error": "In our tests on over 100 crystals, our DFT code's and VASP's mean charges of an element differed by 0.01 e in the median, and by about 0.3 e at most, in perchlorates, where our DFT code's match a calculation with all the electrons."}, "notes": ["Sites are numbered by element in the order of the structure's list, and are given only where an element's atoms differ by 0.05 e or more.", "A Bader charge is not an oxidation state: in a salt it's usually smaller, and in an alloy it also counts how the atoms share the space.", "Our own script averages the atoms' charges, and gives any maximum of the density on a bond between two like atoms of a non-metal or metalloid to those atoms."], "structure": {"cell": {"a": 15.886, "b": 4.252, "c": 11.813, "beta": 126.95}, "sites": [["Sr", "4i", 0.1065, 0, 0.449], ["Ca", "4i", 0.2332, 0, 0.8364], ["Zn", "4i", 0.0883, 0, 0.1475], ["Zn", "4i", 0.4571, 0, 0.1833], ["As", "4i", 0.1177, 0, 0.9623], ["As", "4i", 0.3488, 0, 0.7087], ["As", "4i", 0.4206, 0, 0.3712]], "relaxed_in": "r²SCAN", "starting_structure": "a calculated one, made by putting other elements into a structure from the Materials Project or the Crystallography Open Database and relaxing it with the learned potential PET-OMat"}, "values": {"mean_charges_e": {"Sr": 1.43, "Ca": 1.43, "Zn": 0.49, "As": -1.28}, "charges_of_unlike_sites_e": {"Zn1": 0.52, "Zn2": 0.45, "As1": -1.29, "As2": -1.34, "As3": -1.2}, "mean_basin_volumes_Å3": {"Sr": 19.1, "Ca": 14.0, "Zn": 15.5, "As": 31.8}}, "ground_state": {"method": "r²SCAN", "program": "our DFT code", "energy_above_hull_meV_per_atom": 3, "magnetic_order": "none"}, "notes_on_the_results": {"notes": ["The remaining notes are on the crystal's structure and ground state.", "At its size, the gap in r²SCAN is typically 20 to 40% too narrow, by our tests, and can be under half the real one."]}, "run_times": {"this_property": ["Our DFT code, r²SCAN single point with Bader charges (14 atoms, 135 k-points): 15 s on 16 vCPUs (AMD EPYC)."]}}